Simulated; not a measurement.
{"formula": "Eu2RuH6", "space_group": "Fm-3m", "property": "refractive index and optical absorption", "method": {"name": "r²SCAN by independent particles, moved to HSE06's gap, without excitons, local fields, phonons or spin–orbit coupling", "program": "dft"}, "notes": ["The remaining notes are on the crystal's structure and ground state.", "r²SCAN can make the volume of a compound of divalent Eu 5% too small.", "r²SCAN puts europium's filled 4f states too high, so the real gap may be much wider than r²SCAN's.", "r²SCAN can choose the wrong magnetic order, or give one to a crystal that really has none."], "caution": "Some of these results are doubtful; see the notes after them.", "structure": {"cell": {"a": 7.469}, "sites": [["Eu", "8c", 0.25, 0.25, 0.25], ["Ru", "4a", 0, 0, 0], ["H", "24e", 0.2303, 0, 0]], "relaxed_in": "r²SCAN", "starting_structure": "a calculated one from the Materials Project"}, "values": {"refractive_index_at_589_nm": null, "onset_of_direct_absorption_at_1_per_μm_eV": null}, "ground_state": {"method": "r²SCAN", "program": "dft", "energy_above_hull_meV_per_atom": 0, "magnetic_order": "ferromagnetic"}, "notes_on_the_results": {"notes": ["The unshifted direct gap is under 0.15 eV. The dipoles grow as one over that gap, and a shift doesn't shrink them, so the absorption near the edge can be far too high. So none of the figures in these notes is given as a value.", "Optical spectrum by independent particles, in the DFT code with r²SCAN, without excitons, local fields, phonons or spin–orbit coupling. Every transition is moved up by 1.73 eV, which makes the least direct gap 1.88 eV, as in HSE06. The band gap in HSE06 is 1.84 eV, and without phonons nothing is absorbed between the two.", "The transition across r²SCAN's least direct gap, at X, is weak: its Kane energy 2|p|²/m is 0.04 eV, as a mean over polarisations. That is summed over the 5 transitions within about 0.03 eV of the lowest. No transition at that point up to 3.0 eV higher has a mean Kane energy of 1 eV. But absorption is strong just above that gap, from transitions at other k-points, so this one doesn't describe the edge, which is given no Kane energy.", "Averaged over polarisations, absorption reaches 1 per μm (10⁴ cm⁻¹) at 1.88 eV, which is 0.04 eV above the band gap of 1.84 eV, and 10 per μm at 1.94 eV. At 589 nm (2.10 eV) it is 22 per μm.", "Up to 9 eV, the mean ε₂ has peaks of 7.4 at 2.2 eV and 8.4 at 7.4 eV.", "With the ions held, the mean permittivity is 6.26 in the static limit, for a long-wave index of 2.50. At 589 nm the refractive index is 3.33. That photon's energy lies above the direct gap, so the index there is the real part of a complex one, and can change fast with the wavelength. The index doesn't rise from 656 nm to 486, where it is 3.49 and 2.15, so it has no Abbe number.", "Sunlight (AM1.5G) offers 18.6 mA/cm² above the band gap of 1.84 eV, of which a film 500 nm thick on a mirror, with no reflection at its front, absorbs 17.3. With only the radiative loss of a perfect absorber with that gap, the film's efficiency would be 24.5%.", "The shift exceeds the gap that it corrects, so the strength of the absorption near the edge is uncertain. In a magnet one shift for all transitions is crude, and those within an ion's own shell, which colour many such crystals, are missing. r²SCAN misplaces the f levels of Eu, so the transitions from or to them are unreliable."], "on_the_method": {"known_error": "Our tests don't cover a spectrum that fails its checks."}}, "run_times": {"this_property": ["HSE06 single point with band energies (9 atoms, 4×4×4 k-mesh, bands at 1 k-point, spin-polarised): 13 s on 16 vCPUs (AMD EPYC).", "r²SCAN single point with independent-particle optics, 2 runs (9 atoms, 8×8×8 k-mesh, spin-polarised): 20 s (1 k-point for the optics, 40 empty bands) and 2.1 min (54 empty bands) on 4 vCPUs (AMD EPYC).", "Together these used 13 vCPU-minutes."]}}